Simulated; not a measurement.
{"molecule": "W(PH3)", "what": "The cross section and rate for the ionisation of (phosphine)tungsten by electrons, with its polarisability, in the gas", "formula": "H3PW", "ligands": {"PH3": "phosphine"}, "about": "Each species is calculated as one molecule in vacuum, in its lowest form found. Molecules are chosen to fill series, and some have never been made.", "series": ["The ions of M(PH3), in the gas", "The ions of WL (L neutral), in the gas", "The ions of W(CO)ₙ(PH3), in the gas"], "method": {"structure": "The lowest form found of the neutral, a quintet, from starts that the learned potential OrbMol-v2 proposed. It was relaxed in ωB97X-D3(BJ), in PySCF.", "cross_section": "The binary-encounter-Bethe (BEB) model of Kim and Rudd (Phys. Rev. A 50, 3954), a formula with no fitted constant, on the binding and kinetic energies of Hartree–Fock orbitals from PySCF 2.15.1. Those are in def2-TZVP. The level with the largest share (84%) of the orbital that ωB97X-D3(BJ)'s ion lacks is moved to ωB97M-V's vertical ionisation energy, as is any that lies above that, and the others keep Hartree–Fock's energies, which are often too deep. The rates depend strongly on those levels, so they're rougher than the peak. It's the total over all the ions that a collision gives, but leaves out excitation followed by autoionisation. Orbitals of like energies are listed together. Atoms beyond Ne have that basis uncontracted, and SBKJC core potentials, after Huo and Kim (Chem. Phys. Lett. 319, 576). Ionisation from those cores is left out.", "on_G₀W₀'s_levels": "The same sum, on ωB97X-D3(BJ)'s orbitals in that basis, with their binding energies from PySCF's G₀W₀ (density-fitted, by analytic continuation), and with no level moved. Each estimates a band of the photoelectron spectrum, without spin–orbit coupling, though beyond about 20 eV a real band often breaks up into satellites. Levels that DFT puts deeper than 40 eV only keep DFT's energies, and are marked so. A level's make-up is Löwdin's, in the free atoms' orbitals. Each spin has levels of its own, which only roughly stand for the ion's multiplets.", "dipole_and_polarisability": "ωB97M-V without its VV10 term, in PySCF, with all electrons in x2c-TZVPPall and diffuse functions. The polarisability is the electronic part alone, from the dipole in small static fields."}, "checks_against_measurements": ["On 1 measured peak cross section of a transition metal's compound, BEB on Hartree–Fock's levels is off by 0.30 Å² (2.0%), but that is too few to judge. BEB on G₀W₀'s levels is off by 9.7%.", "The rates, and the cross sections away from the peak, aren't checked.", "On 23 measured first photoelectron bands of transition metals' compounds (mostly closed shells), G₀W₀ is off by a mean of 0.25 eV (2.6%) and at most 0.7 eV, which passes the limit of 5% that was set beforehand. Their deeper levels aren't checked.", "On 16 measured polarisabilities (of hydrides, halides, three metallocenes and OsO4), ωB97M-V is off by a mean of 0.31 Å³ (3.6%), which passes the limit of 6% that was set beforehand, as do its trends. It had no case like this one, so this counts as unchecked."], "doubts": ["Some of these results are doubtful; see the notes after them."], "vertical_ionisation_energy_eV": {"ωB97M-V": 6.25, "PBE0-D3(BJ)": 5.91, "r²SCAN-D4": 5.87, "B2GP-PLYP-D3(BJ)": 6.1, "CCSD(T)": 6.21}, "Hartree–Fock_orbitals_[binding_eV,kinetic_eV,electrons]": [[5.0, 7.7, 1, "moved to the ionisation energy"], [8.2, 25.1, 1], [9.1, 41.6, 4], [12.9, 18.1, 1], [13.8, 19.4, 1], [15.6, 16.6, 2], [16.0, 16.8, 2], [24.7, 10.5, 2], [48.0, 51.1, 2], [49.0, 50.3, 1], [54.7, 48.7, 3], [89.6, 37.1, 1], [93.7, 35.8, 1]], "BEB_cross_section_Å²": {"8 eV": 0.752, "10 eV": 1.94, "12 eV": 3.27, "15 eV": 4.94, "20 eV": 7.39, "30 eV": 10.1, "50 eV": 11.5, "70 eV": 11.3, "100 eV": 10.4, "200 eV": 7.77, "500 eV": 4.37, "1000 eV": 2.61}, "its_peak": {"eV": 54, "Å²": 11.5}, "BEB_rate_coefficient_for_Maxwellian_electrons_m³_per_s": {"kT = 2 eV": {"value": 2.2e-15, "with_the_methods'_highest_and_lowest_ionisation_energies": [2.2e-15, 2.7e-15]}, "kT = 3 eV": {"value": 9.3e-15, "with_the_methods'_highest_and_lowest_ionisation_energies": [9.3e-15, 1.1e-14]}, "kT = 5 eV": {"value": 3.5e-14, "with_the_methods'_highest_and_lowest_ionisation_energies": [3.5e-14, 3.9e-14]}, "kT = 10 eV": {"value": 1.2e-13, "with_the_methods'_highest_and_lowest_ionisation_energies": [1.2e-13, 1.3e-13]}}, "on_G₀W₀'s_levels": {"G₀W₀_levels_[binding_eV,kinetic_eV,electrons,make-up]": [[5.5, 11.4, 1, "83% W 6s"], [7.0, 42.2, 2, "100% W 5d"], [7.4, 23.2, 1, "59% W 6s, 40% W 5d"], [7.7, 39.3, 2, "90% W 5d"], [12.2, 18.4, 1, "65% P 3p"], [12.9, 19.3, 1, "63% P 3p"], [14.9, 16.7, 4, "49% H 1s, 46% P 3p"], [22.1, 10.5, 2, "57% P 3s, 36% H 1s"], [45.1, 50.7, 2, "100% W 5p", "DFT's"], [46.0, 50.2, 1, "99% W 5p", "DFT's"], [48.2, 49.5, 3, "100% W 5p", "DFT's"], [81.6, 37.4, 1, "99% W 5s", "DFT's"], [83.5, 36.9, 1, "99% W 5s", "DFT's"]], "BEB_cross_section_Å²": {"8 eV": 1.65, "10 eV": 3.68, "12 eV": 5.31, "15 eV": 7.36, "20 eV": 10.2, "30 eV": 13.2, "50 eV": 14.4, "70 eV": 14.0, "100 eV": 12.7, "200 eV": 9.3, "500 eV": 5.16, "1000 eV": 3.06}, "its_peak": {"eV": 50, "Å²": 14.4}, "BEB_rate_coefficient_for_Maxwellian_electrons_m³_per_s": {"kT = 2 eV": 4.2e-15, "kT = 3 eV": 1.6e-14, "kT = 5 eV": 5.4e-14, "kT = 10 eV": 1.7e-13}, "agreement": "Its first level, at 5.49 eV, is 7% below ωB97M-V's vertical ionisation energy without its spin–orbit shift. Its peak is 25% above that on Hartree–Fock's levels, and its rate at kT = 3 eV is 70% above theirs."}, "in_ωB97M-V": {"dipole_moment_D": 3.26, "mean_polarisability_Å³": 16.4}, "atoms_in_ωB97X-D3(BJ)_Å": "W 0.000 0.000 0.000; P -0.686 1.404 -1.828; H -1.934 2.057 -1.749; H -0.821 0.829 -3.110; H 0.120 2.511 -2.169", "notes_on_the_results": {"doubts": ["The spin–orbit shift, which is only rough for a transition metal's ions, is 0.34 eV for the vertical ionisation energy.", "The methods disagree on the spin of W(PH3): the septet is lower in PBE0-D3(BJ) and r²SCAN-D4, by up to 0.36 eV. The relaxed W(PH3) is taken as the quintet in every method."]}, "run_times": ["ωB97X-D3(BJ) relaxations of a neutral species, with its vibrations, and its single points in four functionals and with spin–orbit coupling, and its ions at that structure, its Hartree–Fock orbitals and its dipole in small fields, in PySCF (5 atoms): 761 s on 4 vCPUs (AMD EPYC).", "ωB97X-D3(BJ) single points of a neutral and its cation, with the neutral's Hartree–Fock orbitals and G0W0 levels, in PySCF (5 atoms): 41 s on 4 vCPUs (Intel Xeon)."]}